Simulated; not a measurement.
{"formula": "CaH2At2", "space_group": "C2/m", "property": "refractive index and optical absorption", "method": {"name": "r²SCAN with spin–orbit coupling, by independent particles, with the shift that would give HSE06's gap without the coupling, and without excitons, local fields or phonons", "program": "dft", "known_error": "In our tests it missed 15 measured gaps of compounds of Tl, Pb or Bi by 0.4 eV on average, mostly too low, and eight refractive indices were 4% too high."}, "notes": ["Each transition is smeared by 0.1 eV, which limits how well an onset is placed.", "Local fields would lower the index and the absorption most for light polarised perpendicular to its layers. In our tests on four layered semiconductors, that index less the one within the layers was 0.2 to 0.6 too high, so a large birefringence may be half the real one, and a small one many times too small or of the wrong sign.", "The onsets rest on HSE06's gap, which is too narrow in such halides, and leave out excitons, which lower a real edge and so take back part of that error. In our tests on five, that gap lay from 1.5 eV under the measured edge of absorption to 0.3 above it.", "The remaining notes are on the crystal's structure and ground state.", "Nearly all the compounds of At from which the hull is built are copies of like elements' compounds, so a missing competing phase is likelier than usual.", "Spin–orbit coupling, left out unless a result names it, is strong in At. In our r²SCAN tests it raised four astatides' formation energies by 0.2 eV per At atom, lowered KAtF₄'s by as much, and narrowed the astatides' gaps by up to 0.9 eV.", "The gap in r²SCAN+rVV10 is typically 20 to 30% too narrow, by our tests.", "With spin–orbit coupling a gap in r²SCAN+rVV10 is usually too narrow, so it needn't be nearer the real one than the gap without."], "values": {"refractive_index_at_long_wavelengths": 1.95, "electronic_permittivity": 3.82, "refractive_index_at_589_nm": 2.04, "refractive_index_at_589_nm_by_polarisation": {"at 10° from c": 1.98, "along b": 2.06, "nearly perpendicular to the bc plane": 2.08}, "birefringence_at_long_wavelengths": 0.079, "birefringence_at_589_nm": 0.103, "abbe_number": 14, "onset_of_direct_absorption_at_1_per_μm_eV": 3.69, "onset_above_band_gap_eV": 0.23, "onset_of_direct_absorption_at_10_per_μm_eV": 4.03, "direct_absorption_at_589_nm_per_μm": 0, "efficiency_of_an_ideal_solar_cell_0.5_μm_thick_by_direct_absorption_percent": 0.5}, "structure": {"cell": {"a": 7.887, "b": 4.565, "c": 8.885, "beta": 90.34}, "sites": [["Ca", "2a", 0, 0, 0], ["H", "4i", 0.0424, 0, 0.5187], ["At", "4i", 0.3325, 0, 0.7899]], "relaxed_in": "r²SCAN+rVV10", "starting_structure": "a guess, made by putting other elements into another crystal's structure, with its cell estimated from like compounds, by learned potentials and a fit to DFT's volumes"}, "ground_state": {"method": "r²SCAN+rVV10", "program": "dft", "energy_above_hull_meV_per_atom": 19, "magnetic_order": "none"}, "notes_on_the_results": {"notes": ["Every transition is moved up by 0.31 eV, which without the coupling would make the least direct gap 4.58 eV, as in HSE06. The coupling narrows r²SCAN's least direct gap by 0.91 eV, to 3.36 eV, which the shift makes 3.67 eV. It narrows r²SCAN's band gap by 0.92 eV, and the same change turns the 4.37 eV in HSE06 into 3.46 eV.", "Some polarisation reaches 1 per μm at 3.67 eV, and at 4.02 eV all of them do, a spread of 0.35 eV. The first polarisation lies at 18° from a and the last along c, 90° apart.", "Up to 11 eV, the mean ε₂, smoothed by 0.1 eV, has peaks of 5.9 at 5.7 eV, 5.2 at 6.6 eV, 4.1 at 7.6 eV and 3.3 at 9.0 eV.", "Without the coupling, by the same functional and shift, absorption would reach 1 per μm at 4.58 eV, which is 0.21 eV above its band gap of 4.37 eV; the spread between polarisations would be 0.24 eV; the index at 589 nm would be 1.99; the Abbe number would be 18.9; a film's efficiency would be 0.0%.", "The remaining notes are on the crystal's structure and ground state.", "The crystal's relaxation began in space group P-1 with 5 atoms in the primitive cell, and ended within 0.03 Å of the higher symmetry of space group C2/m."]}, "run_times": {"this_property": ["r²SCAN single point, 2 runs (5 atoms): 10 s (60 k-points) and 31 s (256 k-points) on 4 vCPUs (Intel Xeon).", "r²SCAN single point with band energies, 2 runs (5 atoms, 60 k-points): 16 s (bands at 51 k-points) and 38 s (bands at 226 k-points) on 4 vCPUs (Intel Xeon).", "HSE06 single point with band energies (5 atoms, 32 k-points, bands at 8 k-points): 7 s on 16 vCPUs (AMD EPYC).", "r²SCAN+SOC single point with band energies (5 atoms, 60 k-points, with a search for the band edges over many further k-points): 5.5 min on 16 vCPUs (Intel Xeon).", "r²SCAN+SOC single point with independent-particle optics (5 atoms, 96 k-points, 2,592-point k-mesh for the optics, 68 empty bands): 27 min on 32 vCPUs (Intel Xeon).", "r²SCAN single point with independent-particle optics (5 atoms, 96 k-points, 2,592-point k-mesh for the optics, 34 empty bands): 2.5 min on 16 vCPUs (Intel Xeon).", "r²SCAN single point with independent-particle optics (5 atoms, 108 k-points, 34 empty bands, k·p interpolation between the k-points): 7.2 min on 4 vCPUs (Intel Xeon).", "Together these used 17 vCPU-hours."]}}